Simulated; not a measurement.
{"formula": "KCdSbSe3", "space_group": "P2_1/m", "property": "relaxed structure and formation energy", "method": {"name": "r²SCAN+rVV10", "program": "dft"}, "notes": ["A learned potential took the relaxation's first steps, and DFT finished it. No distortion of lower symmetry was looked for, except any that an order of spins or orbitals brings, so the crystal may be unstable against one.", "The values with spin–orbit coupling rest on a further run, with no atom moved. All the others leave it out.", "The hull is built from a list of measured and predicted phases of these elements, in the same method. Most of those were relaxed by a learned potential and then loosely by DFT, which in a few left the potential's cell as it was.", "A label such as Se1 counts that element's sites, in the structure's order.", "The formation energy is relative to bcc K, hcp Cd, rhombohedral Sb and trigonal Se.", "Our list of phases has no other structure of this formula, so none was compared.", "The gap in r²SCAN+rVV10 is typically 20 to 30% too narrow, by our tests."], "structure": {"cell": {"a": 8.964, "b": 4.216, "c": 9.894, "beta": 103.39}, "sites": [["K", "2e", 0.1913, 0.25, 0.236], ["Cd", "2e", 0.0968, 0.25, 0.6116], ["Sb", "2e", 0.6643, 0.25, 0.1241], ["Se", "2e", 0.1222, 0.25, 0.8842], ["Se", "2e", 0.5634, 0.25, 0.8564], ["Se", "2e", 0.7868, 0.25, 0.4906]], "relaxed_in": "r²SCAN+rVV10", "before_relaxation": {"source": "a calculated one from the Alexandria database", "space_group": "P2_1/m", "cell": {"a": 9.369, "b": 4.264, "c": 10.081, "beta": 102.81}, "sites": [["K", "2e", 0.1835, 0.25, 0.2265], ["Cd", "2e", 0.0972, 0.25, 0.6077], ["Sb", "2e", 0.6553, 0.25, 0.1281], ["Se", "2e", 0.1393, 0.25, 0.8796], ["Se", "2e", 0.5677, 0.25, 0.8627], ["Se", "2e", 0.7959, 0.25, 0.4997]]}}, "values": {"formation_energy_eV_per_atom": -0.748, "energy_above_hull_meV_per_atom": 36, "cohesive_energy_eV_per_atom": 2.94, "band_gap_eV": 1.47, "gap_is_direct": false, "least_direct_gap_eV": 1.66, "density_g_per_cm3": 4.66, "volume_Å3_per_atom": 30.31, "magnetic_order": "none", "formation_energy_with_spin_orbit_eV_per_atom": -0.743, "band_gap_with_spin_orbit_eV": 1.4, "least_direct_gap_with_spin_orbit_eV": 1.57, "dimensions_of_bonding": 3, "is_polar": false, "nearest_neighbours_Å": {"Sb–Se": 2.59, "Cd–Se": 2.65, "K–Se": 3.32}, "neighbours": {"K": "7 Se at 3.32 to 3.49 Å", "Cd": "4 Se (3 at 2.65 and 1 at 2.76 Å) and 2 Cd at 3.25 Å [CdSe₄ tetrahedron, angles 105 to 116°]", "Sb": "5 Se (1 at 2.59, 2 at 2.86 and 2 at 2.97 Å) [SbSe₅ square pyramid; 1 more Se at 3.54 Å]", "Se1": "1 Cd at 2.65 Å, 2 Sb at 2.86 Å and 3 K (1 at 3.39 and 2 at 3.49 Å)", "Se2": "3 Sb (1 at 2.59 and 2 at 2.97 Å) and 2 K at 3.32 Å", "Se3": "3 Cd (2 at 2.65 and 1 at 2.76 Å) and 2 K at 3.40 Å"}, "shortest_distances_of_other_pairs_Å": {"Cd–Sb": 3.64, "K–Cd": 3.9, "Sb–Sb": 3.98}, "lowest_mixture_of_other_formulas": [{"formula": "KSbSe2", "space_group": "P-1", "share_of_atoms": 0.667, "formation_energy_eV_per_atom": -0.814, "structure_is_from": "the Materials Project"}, {"formula": "CdSe", "space_group": "P6_3mc", "share_of_atoms": 0.333, "formation_energy_eV_per_atom": -0.726, "structure_is_from": "the Materials Project"}], "energy_above_that_mixture_meV_per_atom": 36}, "notes_on_the_results": {"notes": ["Through its 4 Se, Cd shares edges with 2 Cd, and corners with 2 Cd (Cd–Se–Cd 105°) and 2 Sb. Through its 5 Se, Sb shares edges with 4 Sb, and corners with 2 Cd. That count leaves out K.", "No moments survive from a start with parallel spins.", "The band gap is indirect, from a point near k = (0.03, 0.19, 0.43) to the zone-boundary point k = (0.5, 0, −0.5). The least direct gap lies at the zone-boundary point k = (0.5, 0, 0). Here k is in the reciprocal axes of the conventional cell."], "on_the_method": {"known_error": "On compounds with a large volume per atom in our tests, it missed measured formation enthalpies by 0.06 eV per atom and volumes by 1.7% on average. Its competing phases and elements may have used any of our builds. Put on one zero, their energies agreed within 0.13 meV per atom in nine of ten, but about one magnetic run in fifty ended in another state."}}, "run_times": {"relaxation_and_ground_state": ["The learned potential PET-MAD, first guess at the structure, which DFT may not use (12 atoms): 10 s on 4 vCPUs (Intel Xeon).", "r²SCAN+rVV10 single point, 2 runs (12 atoms): 10 s (18 k-points) and 26 s (24 k-points, spin-polarised) on 4 vCPUs (Intel Xeon).", "r²SCAN+rVV10 single point (12 atoms, 100 k-points): 12 s on 16 vCPUs (Intel Xeon).", "r²SCAN+rVV10 relaxation (12 atoms, 24 k-points, 8 steps): 16 s on 16 vCPUs (Intel Xeon).", "r²SCAN+rVV10 single point with band energies, 3 runs (12 atoms, 30 k-points): from 11 s (bands at 62 k-points) to 21 s (bands at 86 k-points) on 16 vCPUs (Intel Xeon), summing to 45 s.", "r²SCAN+rVV10+SOC single point with band energies (12 atoms, 18 k-points, bands at 14 k-points): 21 s on 16 vCPUs (Intel Xeon).", "Together these used 28 vCPU-minutes."]}}